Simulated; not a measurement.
{"series": "A metal's adatom takes a ligand from the terrace and desorbs (the metal and its face: Cu on Cu(111); the element that it takes: Br; the atoms of that element that it already has: 1; its other ligands, which are O atoms: 0)", "what_changes": "the atoms of that element on the cell's terrace", "about": "These values are gathered from the members' own records, and the series may have further members that aren't given here. A pair of members is compared in the methods that have both. The methods disagree on it if two put it in opposite orders, each by more than any stated margin, and it's otherwise too close to tell if one is within that margin. Signs are counted likewise. A percentage is null where the mean size is within the margin. Agreement between methods doesn't show that they're right.", "quantities": [{"quantity": "the barrier to the ligand's uptake, from the lowest earlier minimum, in eV", "methods_and_checks": ["Plane-wave PAW DFT on slabs in the DFT code, with no zero-point terms. A learned potential proposed the structures, r²SCAN+rVV10 converged them, and any other method is a single point on those. This sort of step hasn't been checked against measurements. In a related check of 14 measured bonds of H, O, Cl and I atoms to metals, r²SCAN+rVV10 overbound by a mean 12% (28% in the four with a halogen), where RPBE erred by 5%. RPBE has no dispersion term, so can put a state that dispersion binds, as it does a large adsorbed molecule, far too high. The methods' agreement is therefore also counted without it. Each member's path starts from just one arrangement. So a difference of several tenths of an eV, or as much as a barrier itself, may only reflect the side from which the ligand comes, or a missed path."], "members": [{"member": "1", "note": "Its own record lists a doubt. The barrier counts from before a move of 2.1 Å to the path's start, whose own saddle wasn't located. ", "r²SCAN+rVV10": 0.11, "rev-vdW-DF2": 0.1, "RPBE": 0.08}, {"member": "4", "note": "Its own record lists a doubt. The barrier's saddle is that of the approach across the terrace, with the new bond's atoms still 3.4 Å apart. Its path ends 0.17 eV above the lowest adsorbed product found.", "r²SCAN+rVV10": 0.1, "rev-vdW-DF2": 0.09, "RPBE": 0.09}], "agreement": {"margin": 0.03, "all methods but RPBE": {"on_each_member's_sign": {"agree": 2, "disagree": 0}, "on_each_pair's_order": {"agree": 0, "disagree": 0, "too_close_to_tell": 1}}, "all methods": {"on_each_member's_sign": {"agree": 2, "disagree": 0}, "on_each_pair's_order": {"agree": 0, "disagree": 0, "too_close_to_tell": 1}}, "rev-vdW-DF2 against r²SCAN+rVV10": {"on_each_member's_sign": {"agree": 2, "disagree": 0}, "on_each_pair's_order": {"agree": 0, "disagree": 0, "too_close_to_tell": 1}, "mean_difference": -0.01, "mean_absolute_difference_as_percent_of_the_mean_size": 9.5, "mean_absolute_difference_in_changes_between_members_as_percent_of_their_mean_size": null}, "RPBE against r²SCAN+rVV10": {"on_each_member's_sign": {"agree": 2, "disagree": 0}, "on_each_pair's_order": {"agree": 0, "disagree": 0, "too_close_to_tell": 1}, "mean_difference": -0.02, "mean_absolute_difference_as_percent_of_the_mean_size": 19.0, "mean_absolute_difference_in_changes_between_members_as_percent_of_their_mean_size": null}}}, {"quantity": "the reaction energy of the ligand's uptake, to the lowest adsorbed product found, in eV", "methods_and_checks": ["Plane-wave PAW DFT on slabs in the DFT code, with no zero-point terms. A learned potential proposed the structures, r²SCAN+rVV10 converged them, and any other method is a single point on those. This sort of step hasn't been checked against measurements. In a related check of 14 measured bonds of H, O, Cl and I atoms to metals, r²SCAN+rVV10 overbound by a mean 12% (28% in the four with a halogen), where RPBE erred by 5%. RPBE has no dispersion term, so can put a state that dispersion binds, as it does a large adsorbed molecule, far too high. The methods' agreement is therefore also counted without it."], "members": [{"member": "1", "note": "Its own record lists a doubt.", "r²SCAN+rVV10": -0.04, "rev-vdW-DF2": -0.07, "RPBE": -0.14}, {"member": "4", "note": "Its own record lists a doubt.", "r²SCAN+rVV10": -0.53, "rev-vdW-DF2": -0.52, "RPBE": -0.58}], "agreement": {"margin": 0.03, "all methods but RPBE": {"on_each_member's_sign": {"agree": 2, "disagree": 0}, "on_each_pair's_order": {"agree": 1, "disagree": 0}}, "all methods": {"on_each_member's_sign": {"agree": 2, "disagree": 0}, "on_each_pair's_order": {"agree": 1, "disagree": 0}}, "rev-vdW-DF2 against r²SCAN+rVV10": {"on_each_member's_sign": {"agree": 2, "disagree": 0}, "on_each_pair's_order": {"agree": 1, "disagree": 0}, "mean_difference": -0.01, "mean_absolute_difference_as_percent_of_the_mean_size": 7.0, "mean_absolute_difference_in_changes_between_members_as_percent_of_their_mean_size": 8.2}, "RPBE against r²SCAN+rVV10": {"on_each_member's_sign": {"agree": 2, "disagree": 0}, "on_each_pair's_order": {"agree": 1, "disagree": 0}, "mean_difference": -0.075, "mean_absolute_difference_as_percent_of_the_mean_size": 26.3, "mean_absolute_difference_in_changes_between_members_as_percent_of_their_mean_size": 10.2}}}, {"quantity": "the desorption energy of the lowest adsorbed product found, in eV", "methods_and_checks": ["Plane-wave PAW DFT on slabs in the DFT code, with no zero-point terms. A learned potential proposed the structures, r²SCAN+rVV10 converged them, and any other method is a single point on those. This sort of step hasn't been checked against measurements. In a related check of 14 measured bonds of H, O, Cl and I atoms to metals, r²SCAN+rVV10 overbound by a mean 12% (28% in the four with a halogen), where RPBE erred by 5%. RPBE has no dispersion term, so can put a state that dispersion binds, as it does a large adsorbed molecule, far too high. The methods' agreement is therefore also counted without it."], "members": [{"member": "1", "note": "Its own record lists a doubt.", "r²SCAN+rVV10": 3.51, "rev-vdW-DF2": 2.96, "RPBE": 1.8}, {"member": "4", "note": "Its own record lists a doubt.", "r²SCAN+rVV10": 3.58, "rev-vdW-DF2": 3.05, "RPBE": 1.66}], "agreement": {"margin": 0.03, "all methods but RPBE": {"on_each_member's_sign": {"agree": 2, "disagree": 0}, "on_each_pair's_order": {"agree": 1, "disagree": 0}}, "all methods": {"on_each_member's_sign": {"agree": 2, "disagree": 0}, "on_each_pair's_order": {"agree": 0, "disagree": 1}}, "rev-vdW-DF2 against r²SCAN+rVV10": {"on_each_member's_sign": {"agree": 2, "disagree": 0}, "on_each_pair's_order": {"agree": 1, "disagree": 0}, "mean_difference": -0.54, "mean_absolute_difference_as_percent_of_the_mean_size": 15.2, "mean_absolute_difference_in_changes_between_members_as_percent_of_their_mean_size": 28.6}, "RPBE against r²SCAN+rVV10": {"on_each_member's_sign": {"agree": 2, "disagree": 0}, "on_each_pair's_order": {"agree": 0, "disagree": 1}, "mean_difference": -1.81, "mean_absolute_difference_as_percent_of_the_mean_size": 51.2, "mean_absolute_difference_in_changes_between_members_as_percent_of_their_mean_size": 300.0}}}, {"quantity": "the reaction energy, to the product in the gas, in eV", "methods_and_checks": ["Plane-wave PAW DFT on slabs in the DFT code, with no zero-point terms. A learned potential proposed the structures, r²SCAN+rVV10 converged them, and any other method is a single point on those. This sort of step hasn't been checked against measurements. In a related check of 14 measured bonds of H, O, Cl and I atoms to metals, r²SCAN+rVV10 overbound by a mean 12% (28% in the four with a halogen), where RPBE erred by 5%. RPBE has no dispersion term, so can put a state that dispersion binds, as it does a large adsorbed molecule, far too high. The methods' agreement is therefore also counted without it."], "members": [{"member": "1", "note": "Its own record lists a doubt.", "r²SCAN+rVV10": 3.47, "rev-vdW-DF2": 2.9, "RPBE": 1.66}, {"member": "4", "note": "Its own record lists a doubt.", "r²SCAN+rVV10": 3.05, "rev-vdW-DF2": 2.53, "RPBE": 1.08}], "agreement": {"margin": 0.03, "all methods but RPBE": {"on_each_member's_sign": {"agree": 2, "disagree": 0}, "on_each_pair's_order": {"agree": 1, "disagree": 0}}, "all methods": {"on_each_member's_sign": {"agree": 2, "disagree": 0}, "on_each_pair's_order": {"agree": 1, "disagree": 0}}, "rev-vdW-DF2 against r²SCAN+rVV10": {"on_each_member's_sign": {"agree": 2, "disagree": 0}, "on_each_pair's_order": {"agree": 1, "disagree": 0}, "mean_difference": -0.545, "mean_absolute_difference_as_percent_of_the_mean_size": 16.7, "mean_absolute_difference_in_changes_between_members_as_percent_of_their_mean_size": 11.9}, "RPBE against r²SCAN+rVV10": {"on_each_member's_sign": {"agree": 2, "disagree": 0}, "on_each_pair's_order": {"agree": 1, "disagree": 0}, "mean_difference": -1.89, "mean_absolute_difference_as_percent_of_the_mean_size": 58.0, "mean_absolute_difference_in_changes_between_members_as_percent_of_their_mean_size": 38.1}}}]}